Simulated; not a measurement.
{"formula": "Sc5Sn2Ge2", "space_group": "Cmce", "property": "orbital make-up of the electronic states", "method": {"name": "r²SCAN, with Löwdin's projections of the states", "program": "our DFT code", "known_error": "In our tests on 61 crystals, our DFT code and VASP agreed within 0.05 eV on a centre and 1 point on a share nine times in ten, but another choice of orbitals often changes a share by 10 to 60% of itself, and typically moves a centre by 0.1 eV, or by 0.3 for an early metal's d and 0.7 for a metal's p."}, "notes": ["Our DFT code projects the states on free atoms' orbitals, made orthogonal by Löwdin's method, and our own script averages over energy, so counts and shares are approximate.", "A shell's centre is the mean energy of the middle 80% of its filled states, over all its element's atoms, and its marks are the means around their 10% and 90% points. Its count includes its share of the bonds, so a formally empty shell has one too.", "Energies are from the Fermi level, and states are counted down to −17 eV. A shell may have gaps between its marks, so its centre is a mean and needn't be a level. Weight in a distant band can pull a mark far out, and the centre too.", "Densities of states are of both spins, and are converged to about 5%, except beside narrow peaks and in dips. Those at the Fermi level are averaged over about 0.1 eV, so beside a steep edge they take in its tail.", "The rest of the states lies in shells that aren't named, such as most elements' outer s, or in no orbital, as between the atoms. Most metals' empty p shells aren't projected on, so their neighbours' counts and shares take in part of that weight.", "The d shell of Sc is wide enough to take in part of the neighbours' states, so its weight in the filled states and at the Fermi level can be too high.", "These states are calculated without spin–orbit coupling, which would split Sn 5p."], "structure": {"cell": {"a": 14.34, "b": 7.464, "c": 7.399}, "sites": [["Sc", "4a", 0, 0, 0], ["Sc", "16g", 0.126, 0.1658, 0.334], ["Sn", "8d", 0.2106, 0, 0], ["Ge", "8f", 0, 0.1387, 0.638]], "relaxed_in": "r²SCAN", "starting_structure": "a calculated one from the Alexandria database"}, "values": {"filled_shells": {"Sc 3d": {"electrons_per_atom": 1.8, "centre_eV": -1.64, "lower_mark_eV": -5.5, "upper_mark_eV": -0.3}, "Sn 5s": {"electrons_per_atom": 1.5, "centre_eV": -7.37, "lower_mark_eV": -8.3, "upper_mark_eV": -5.0}, "Sn 5p": {"electrons_per_atom": 3.3, "centre_eV": -1.97, "lower_mark_eV": -3.9, "upper_mark_eV": -0.5}, "Ge 4s": {"electrons_per_atom": 1.4, "centre_eV": -8.58, "lower_mark_eV": -9.8, "upper_mark_eV": -6.2}, "Ge 4p": {"electrons_per_atom": 3.3, "centre_eV": -2.45, "lower_mark_eV": -4.4, "upper_mark_eV": -0.9}}, "states_at_the_fermi_level_per_eV_per_atom": 0.35, "mean_states_per_eV_per_atom_in_ranges_from_the_fermi_level": {"−1.5 to 0 eV": 0.62, "−0.3 to 0 eV": 0.42, "0 to 0.3 eV": 0.29, "0 to 1.5 eV": 0.67}, "shares_at_the_fermi_level_percent": {"Sc 3d": 65, "Sn 5p": 22, "Ge 4p": 7, "Sn 5s": 1, "Ge 4s": 1, "the rest": 4}, "states_at_the_fermi_level_per_eV_per_atom_of_its_element": {"Sc 3d": 0.4, "Sn 5s": 0.009, "Sn 5p": 0.34, "Ge 4s": 0.008, "Ge 4p": 0.12}}, "ground_state": {"method": "r²SCAN", "program": "our DFT code", "energy_above_hull_meV_per_atom": 0, "magnetic_order": "none"}, "notes_on_the_results": {"notes": ["Within 1.5 eV of the Fermi level the density of states, per eV and atom and averaged over about 0.1 eV, is highest (0.99) at +0.65 eV. Within 1.5 eV of the Fermi level it is lowest (0.27) at +0.20 eV."]}, "run_times": {"this_property": ["Our DFT code, r²SCAN single point with density of states (18 atoms, 180 k-points, 900-point k-mesh for the density of states): 60 s on 16 vCPUs (AMD EPYC)."]}}